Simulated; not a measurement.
{"subject": "Diffusion of As in place of Si, with one Si vacancy, along the coincidence interface of Si-terminated CoSi2(111) with Si-terminated 3C-SiC(111)", "series": ["Vacancies, alone or with a guest, diffusing along the coincidence interface of Si-terminated CoSi2(111) with Si-terminated 3C-SiC(111), in which the moving element changes", "Diffusion of As in place of Si, with one Si vacancy, along interfaces of CoSi2 (fluorite), in which the liner or cap changes"], "method": "Plane-wave PAW r²SCAN, at a cutoff of 510 eV, with no spin–orbit coupling, zero-point energy, tunnelling or entropy. The periodic cell has 212 sites and one defect, 11.3 Å from its images. Its size is fixed, as are the atoms at its second interface, 12.5 Å away through the CoSi2 and 10.1 Å on the other side. The perfect crystal's cell has 96 sites, and meshes that are about as dense. A learned potential proposed the defect's forms and the hops between them, some of several atoms at once, from 4.5 Å into the CoSi2, where heights are negative, to 1.0 Å beyond the interface. Any Si site of the SiC in that zone counted as the wire's do. The guest wasn't tried on the other sites of the SiC or inside that, where it may lie lower. An optimiser of ours then relaxed on r²SCAN's forces the forms that might be lowest, and the forms and saddles of the lowest routes, aiming at 0.03 eV/Å, on 4 k-points and with a Gaussian smearing of 0.25 eV. Those runs had no spin. It passed by those of the host's hops that the potential, corrected by the case's DFT results, put about 0.3 eV or more under their route's top. For some lesser hop it found only a path that stays under the route's top, and no saddle. Hops in which atoms pass from site to site in a ring round the cell, or that take an antisite about half its width from the rest of the defect, were left out. Each relaxed hop was traced from end to end, in steps that move no atom by more than about 1 Å, so a short one may have no points but its ends and its top. No frequencies were calculated. Each energy is a single point on 25 k-points, with a search for lower electronic states, extrapolated from a smearing of 0.15 eV. There the program solves a few k-points and interpolates to the rest, and the search's trials take a coarser mesh. The other methods are such single points on r²SCAN's deciding structures, on 25 k-points, scaled to their own volume of CoSi2: PBEsol (390 eV, lengths × 0.9993) and RPBE (390 eV, lengths × 1.0144). Lengths, charges and moments are r²SCAN's. A route is a chain of hops that carries As on without end, at least partly along the named direction, and its migration barrier is its highest point over that defect's lowest form. A guest and its vacancy or extra atom travel together, within about half the cell's width, so routes on which they part are left out. Of the host's atoms only Si was sent from site to site, so forms and routes with antisites weren't sought, though any that turned up count. They could raise or lower the barrier. Each migration barrier counts from the lowest state in its own cell, so where the interface binds the mover it can have a higher one than the crystal and still carry more.", "known_errors": "In random cases without a gap, a second search, twice as hard and on another potential, changed the easiest direction's value by 0.03 eV on average (2% of the mean value), and by over 0.1 eV in 4 of 32, and the other direction's by 0.02 eV on average (1% of the mean value), and by over 0.1 eV in 3 of 32. In tests, mostly of metals' grain boundaries, a new search in a cell of about twice the area changed the easiest direction's value by 0.15 eV on average (8% of the mean value), and by over 0.1 eV in 7 of 12, and the other direction's by 0.13 eV on average (6% of the mean value), and by over 0.1 eV in 3 of 11. One ordered boundary or interface at 0 K isn't a real one, which is more disordered and has many routes. ", "lab_check": "This sort missed its lab check, of activation energies along wires' interfaces. Differences between liners or caps were off by 0.39 eV, or 128% of their measured size. Real liners and caps are often amorphous, and ours are crystals.", "clean_interface": {"method": "r²SCAN", "surface_cells_of_wire_and_partner": [9, 13], "angle_between_their_shortest_lattice_vectors_deg": 13.9, "wire_strain_percent": 0, "partner_principal_strains_percent": [1.5, 1.5], "wire_thickness_A": 12.5, "partner_thickness_A": 10.2, "wire_atoms_in_a_full_layer": 27, "wire_atoms_added_at_the_interface": 0, "wires_outer_layers": [{"atoms": 27, "spacing_from_the_partners_first_layer_A": 2.81}], "pairs_across_the_interface": {"Co-C": {"shortest_A": 3.48}, "Co-Si": {"shortest_A": 2.53, "within_2.84_A": {"pairs_per_nm2": 5.4, "mean_A": 2.58}}, "Si-C": {"shortest_A": 2.94}, "Si-Si": {"shortest_A": 2.36, "within_2.66_A": {"pairs_per_nm2": 8.2, "mean_A": 2.46}}}, "a_layer_of_the_wire": "It has 3 planes, over which its values are means. The outermost plane is 2.18 Å from the partner's first layer.", "work_of_separation_J_m2": 2.98, "work_of_parting_one_layer_within_the_wire_J_m2": 3.09, "found_by": "learned potentials' searches over translations and the number of the wire's formula units, with the lowest forms relaxed in r²SCAN. The orientation and termination were chosen, and the interface was kept sharp."}, "in_the_perfect_crystal": [{"defect": "As in place of Si, with one Si vacancy", "searched": {"PET-MAD": {"starts": 105, "forms": 15, "paths": 30}, "r²SCAN": {"forms": 2, "paths": 2, "further_tops_looked_at": 1}}, "forms": [{"form": "A", "As": {"neighbours_A": {"Co": [2.29, 2.29, 2.32, 2.32], "Si": [2.7, 2.7, 2.7, 2.7, 2.74]}, "next_atom_beyond_those_A": 3.71, "Voronoi_volume_A3": 14.6, "from_the_nearest_Si_site_A": 0.03, "Bader_charge_e": -0.23}, "emptiest_Si_site_before_it_was_emptied": {"neighbours_A": {"Co": [2.3, 2.3, 2.3, 2.3], "Si": [2.66, 2.66, 2.66, 2.66, 2.66, 2.66]}, "next_atom_beyond_those_A": 3.76, "Voronoi_volume_A3": 13.5}, "nearest_atom_to_that_site_now_A": 2.15, "As_to_that_A": 2.63, "over_the_lowest_form_eV": {"r²SCAN": 0.0}}], "main_hops": [{"hop": 1, "between_forms": ["A", "one that isn't listed"], "atoms_that_move_A": [["Si", 2.75]], "Si_at_the_top": {"neighbours_A": {"Co": [2.12, 2.13]}, "next_atom_beyond_those_A": 2.62, "Voronoi_volume_A3": 15.6, "Bader_charge_e": 0.79}, "top_over_the_lowest_form_eV": {"r²SCAN": 1.96}}, {"hop": 2, "between_forms": ["A", "A"], "atoms_that_move_A": [["As", 2.6]], "As_at_the_top": {"neighbours_A": {"Co": [2.15, 2.15]}, "next_atom_beyond_those_A": 2.73, "Voronoi_volume_A3": 16.4, "Bader_charge_e": -0.03}, "top_over_its_two_ends_eV": {"r²SCAN": [2.01, 2.01]}, "top_over_the_lowest_form_eV": {"r²SCAN": 2.01}}], "lowest_route_in_any_direction": {"hops_in_a_repeat": 6, "repeat_A": 3.76, "highest_hop": 2, "migration_barrier_eV": {"r²SCAN": 2.01, "PBEsol": 1.76, "RPBE": 1.66}}}], "at_the_interface": [{"defect": "As in place of Si, with one Si vacancy", "searched": {"PET-MAD": {"starts": 614, "forms": 301, "paths": 523}, "r²SCAN": {"forms": 47, "paths": 15, "further_tops_looked_at": 25}}, "forms": [{"form": "A", "As": {"height_A": -1.02, "neighbours_A": {"Si": [2.32, 2.52, 2.57], "Co": [2.33, 2.33, 2.4]}, "next_atom_beyond_those_A": 2.88, "Voronoi_volume_A3": 15.3, "from_the_nearest_Si_site_A": 0.28, "Bader_charge_e": -0.76}, "emptiest_Si_site_before_it_was_emptied": {"height_A": -1.02, "neighbours_A": {"Co": [2.24, 2.25, 2.27], "Si": [2.39, 2.44, 2.61, 2.76]}, "next_atom_beyond_those_A": 2.94, "Voronoi_volume_A3": 13.8}, "nearest_atom_to_that_site_now_A": 1.59, "As_to_that_A": 3.51, "over_the_lowest_form_eV": {"r²SCAN": 0.0}}, {"form": "B", "As": {"height_A": -1.16, "neighbours_A": {"Co": [2.33, 2.38, 2.46], "Si": [2.38, 2.48, 2.56, 2.85]}, "next_atom_beyond_those_A": 3.3, "Voronoi_volume_A3": 16.0, "from_the_nearest_Si_site_A": 0.21, "Bader_charge_e": -0.7}, "emptiest_Si_site_before_it_was_emptied": {"height_A": -4.07, "neighbours_A": {"Co": [2.22, 2.29, 2.29, 2.29], "Si": [2.61, 2.65, 2.65, 2.67, 2.69, 2.76]}, "next_atom_beyond_those_A": 3.61, "Voronoi_volume_A3": 13.3}, "nearest_atom_to_that_site_now_A": 1.48, "As_to_that_A": 3.49, "over_the_lowest_form_eV": {"r²SCAN": 0.03}}, {"form": "C", "As": {"height_A": -1.05, "neighbours_A": {"Co": [2.31, 2.4, 2.41], "Si": [2.38, 2.43]}, "next_atom_beyond_those_A": 2.73, "Voronoi_volume_A3": 15.4, "from_the_nearest_Si_site_A": 0.27, "Bader_charge_e": -0.67}, "emptiest_Si_site_before_it_was_emptied": {"height_A": -4.07, "neighbours_A": {"Co": [2.22, 2.29, 2.29, 2.29], "Si": [2.61, 2.65, 2.65, 2.67, 2.69, 2.76]}, "next_atom_beyond_those_A": 3.61, "Voronoi_volume_A3": 13.3}, "nearest_atom_to_that_site_now_A": 1.49, "As_to_that_A": 3.53, "over_the_lowest_form_eV": {"r²SCAN": 0.08}}, {"form": "D", "As": {"height_A": -1.04, "neighbours_A": {"Co": [2.3, 2.33, 2.35], "Si": [2.36, 2.51, 2.67, 2.71]}, "next_atom_beyond_those_A": 3.09, "Voronoi_volume_A3": 15.0, "from_the_nearest_Si_site_A": 0.23, "Bader_charge_e": -0.67}, "emptiest_Si_site_before_it_was_emptied": {"height_A": -1.02, "neighbours_A": {"Co": [2.24, 2.25, 2.27], "Si": [2.39, 2.44, 2.61, 2.76]}, "next_atom_beyond_those_A": 2.94, "Voronoi_volume_A3": 13.8}, "nearest_atom_to_that_site_now_A": 1.34, "As_to_that_A": 3.52, "host_atoms_well_off_their_sites": 1, "over_the_lowest_form_eV": {"r²SCAN": 0.63}}, {"form": "E", "As": {"height_A": -0.99, "neighbours_A": {"Co": [2.29, 2.32, 2.34], "Si": [2.4, 2.47]}, "next_atom_beyond_those_A": 2.77, "Voronoi_volume_A3": 14.7, "from_the_nearest_Si_site_A": 0.1, "Bader_charge_e": -0.63}, "emptiest_Si_site_before_it_was_emptied": {"height_A": -1.15, "neighbours_A": {"Co": [2.27, 2.27, 2.3], "Si": [2.36, 2.49, 2.53, 2.64]}, "next_atom_beyond_those_A": 3.28, "Voronoi_volume_A3": 14.6}, "nearest_atom_to_that_site_now_A": 1.66, "As_to_that_A": 3.63, "over_the_lowest_form_eV": {"r²SCAN": 0.7}}, {"form": "F", "As": {"height_A": -2.56, "neighbours_A": {"Co": [2.24, 2.25, 2.27, 2.27], "Si": [2.52, 2.57, 2.59, 2.68, 2.7]}, "next_atom_beyond_those_A": 3.65, "Voronoi_volume_A3": 13.0, "from_the_nearest_Si_site_A": 0.06, "Bader_charge_e": -0.29}, "emptiest_Si_site_before_it_was_emptied": {"height_A": -4.07, "neighbours_A": {"Co": [2.22, 2.29, 2.29, 2.29], "Si": [2.61, 2.65, 2.65, 2.67, 2.69, 2.76]}, "next_atom_beyond_those_A": 3.61, "Voronoi_volume_A3": 13.3}, "nearest_atom_to_that_site_now_A": 1.52, "As_to_that_A": 2.67, "over_the_lowest_form_eV": {"r²SCAN": 0.89}}], "main_hops": [{"hop": 1, "between_forms": ["one that isn't listed", "one that isn't listed"], "atoms_that_move_A": [["Si", 2.58], ["Co", 0.84]], "Si_at_the_top": {"height_A": -0.7, "neighbours_A": {"Si": [2.18, 2.19], "Co": [2.18, 2.19]}, "next_atom_beyond_those_A": 2.58, "Voronoi_volume_A3": 13.7}, "top_over_the_lowest_form_eV": {"r²SCAN": 2.85}}, {"hop": 2, "between_forms": ["one that isn't listed", "one that isn't listed"], "atoms_that_move_A": [["Si", 2.82], ["As", 0.94], ["Co", 0.91], ["Si", 0.83]], "As_at_the_top": {"height_A": -2.45, "neighbours_A": {"Co": [2.3, 2.31, 2.37, 2.66], "Si": [2.47, 2.53, 2.82, 2.86, 2.92, 2.94]}, "next_atom_beyond_those_A": 3.64, "Voronoi_volume_A3": 15.0, "Bader_charge_e": -0.35}, "top_over_the_lowest_form_eV": {"r²SCAN": 2.91}}, {"hop": 3, "between_forms": ["D", "E"], "atoms_that_move_A": [["As", 3.51], ["Co", 1.13]], "As_at_the_top": {"height_A": -0.71, "neighbours_A": {"Co": [2.2, 2.28], "Si": [2.2, 2.24]}, "next_atom_beyond_those_A": 2.66, "Voronoi_volume_A3": 14.7, "Bader_charge_e": -0.95, "moment_muB": 0.0}, "top_over_its_two_ends_eV": {"r²SCAN": [2.29, 2.21]}, "top_over_the_lowest_form_eV": {"r²SCAN": 2.92}}, {"hop": 4, "between_forms": ["F", "F"], "atoms_that_move_A": [["Si", 2.66], ["Si", 2.63]], "Si_at_the_top": {"height_A": -5.16, "neighbours_A": {"Co": [2.1, 2.12]}, "next_atom_beyond_those_A": 2.6, "Voronoi_volume_A3": 15.1, "Bader_charge_e": 0.8}, "top_over_its_two_ends_eV": {"r²SCAN": [2.08, 2.08]}, "top_over_the_lowest_form_eV": {"r²SCAN": 2.96}}], "lowest_route_along_[-101]": {"highest_hop": 4, "migration_barrier_eV": {"r²SCAN": 2.96, "PBEsol": 2.91, "RPBE": 2.6}}, "lowest_route_along_[1-21]": {"highest_hop": 4, "migration_barrier_eV": {"r²SCAN": 2.96, "PBEsol": 2.91, "RPBE": 2.6}}}], "result": {"in the perfect crystal": {"migration_barrier_eV": {"r²SCAN": 2.01, "PBEsol": 1.76, "RPBE": 1.66}}, "along [-101]": {"migration_barrier_eV": {"r²SCAN": 2.96, "PBEsol": 2.91, "RPBE": 2.6}}, "along [1-21]": {"migration_barrier_eV": {"r²SCAN": 2.96, "PBEsol": 2.91, "RPBE": 2.6}}, "segregation_energy_eV_negative_if_bound": {"r²SCAN": -1.24, "PBEsol": -1.3, "RPBE": -1.05}, "easiest_top_over_the_lowest_state_in_the_perfect_crystal_eV": {"r²SCAN": 1.73, "PBEsol": 1.61, "RPBE": 1.55}, "easiest_direction_less_the_perfect_crystal_eV": {"r²SCAN": 0.95, "PBEsol": 1.14, "RPBE": 0.95}, "agreement": "The methods agree on the sign. In r²SCAN, PBEsol and RPBE the migration barrier is higher along the interface. They span 0.19 eV, or 17% of the largest.", "with_the_segregation_energy_counted": {"about": "That difference plus the segregation energy is the change in the activation energy of the flux that this defect carries, while it's dilute and in equilibrium with the perfect crystal. A strongly bound one soon fills its sites, and then gains less. Another defect may carry more.", "easiest_direction_less_the_perfect_crystal_eV": {"r²SCAN": -0.29, "PBEsol": -0.15, "RPBE": -0.11}, "agreement": "The methods agree on the sign. In r²SCAN, PBEsol and RPBE that flux has a lower activation energy along the interface. They span 0.18 eV, or 62% of the largest."}, "log10_rates": {"about": "The common logarithm of (kT/h) exp(−E/kT), per second, with that migration barrier as E. The prefactor is assumed, and entropies and correlation are left out, so it may be off by a few powers of ten. It's for a defect that is already there.", "at_100_C": {"easiest direction": {"r²SCAN": -27.1, "PBEsol": -26.4, "RPBE": -22.2, "spread": 4.9}, "perfect crystal": {"r²SCAN": -14.3, "PBEsol": -10.9, "RPBE": -9.5, "spread": 4.8}}, "at_400_C": {"easiest direction": {"r²SCAN": -9.0, "PBEsol": -8.6, "RPBE": -6.3, "spread": 2.7}, "perfect crystal": {"r²SCAN": -1.9, "PBEsol": -0.0, "RPBE": 0.7, "spread": 2.6}}}}, "structures": {"of": "As in place of Si, with one Si vacancy, at the interface, relaxed in r²SCAN", "cell_A": [[11.2757, 0.0, 0.0], [-5.6379, 9.765, 0.0], [0.0, 0.0, 22.6216]], "interface_at_z_A": 11.31, "symbols": "Co Co Co Co Co Co Co Co Co C C C C C C C C C C C C C Si Si Si Si Si Si Si Si Si Si Si Si Si Si Si Si Si Si Si Si Si Si Si Si Si Si Si Si Si Si Si Co Co Co Co Co Co Co Co Co Co Co Co Co Co Co Co Co Co Co Co Co Co Co Co Co Co Co C C C C C C C C C C C C C C C C C C C C C C C C C C C C C C C C C C C C C C C Si Si Si Si Si Si Si Si Si Si Si Si Si Si Si Si Si Si Si Si Si Si Si Si Si Si Si Si Si Si Si Si Si Si Si Si Si Si Si Si Si Si Si Si Si Si Si Si Si Si Si Si Si Si Si Si Si Si Si Si Si Si Si Si Si Si Si Si Si Si Si Si Si Si Si Si Si Si Si Si Si Si Si Si Si Si Si Si Si Si Si As", "lowest_form_A": [[3.52, 9.18, 0.22], [7.62, 2.18, 0.18], [5.58, 5.51, 0.18], [-4.07, 8.22, 0.22], [0.56, 2.13, 0.22], [-1.73, 5.23, 0.85], [-0.24, 8.65, 0.85], [3.72, 2.08, 0.18], [1.98, 5.65, 0.85], [-0.99, 3.49, 20.52], [1.18, 1.27, 20.56], [2.13, 4.2, 20.49], [-2.11, 8.88, 20.52], [4.35, 2.07, 20.63], [5.26, 4.96, 20.63], [0.0, 6.51, 20.6], [0.94, 9.51, 20.49], [7.31, 2.73, 20.63], [-3.06, 5.83, 20.49], [3.12, 7.15, 20.52], [9.59, 0.39, 20.56], [6.15, 8.11, 20.56], [0.0, 0.0, 22.28], [-1.45, 3.33, 22.35], [-3.43, 6.1, 22.3], [-2.02, 9.36, 22.35], [2.08, 3.74, 22.3], [0.0, 6.51, 22.53], [1.36, 9.69, 22.3], [5.64, 3.26, 22.18], [3.49, 6.84, 22.35], [9.61, 1.35, 1.14], [7.44, 4.28, 1.16], [5.31, 7.64, 1.14], [2.0, 0.78, 1.14], [0.26, 4.25, 1.18], [-2.08, 7.42, 1.18], [5.62, 1.18, 1.16], [3.86, 4.31, 1.16], [1.83, 7.86, 1.18], [9.04, 2.17, 20.0], [0.0, 0.0, 19.83], [0.77, 2.98, 19.95], [-3.44, 7.62, 19.95], [3.0, 0.85, 20.0], [3.9, 3.78, 19.94], [-1.33, 5.28, 19.96], [-0.4, 8.28, 19.96], [6.06, 1.49, 19.94], [6.96, 4.5, 19.94], [1.74, 5.97, 19.96], [2.68, 8.94, 19.95], [4.88, 6.74, 20.0], [5.57, 7.6, 3.41], [9.54, 1.19, 3.41], [7.57, 4.35, 3.42], [-1.81, 7.64, 3.44], [2.0, 0.96, 3.41], [0.09, 4.3, 3.48], [2.03, 7.57, 3.47], [5.74, 1.12, 3.44], [3.9, 4.26, 3.48], [-3.64, 6.49, 6.54], [0.12, -0.02, 6.62], [-1.71, 3.25, 6.6], [0.13, 6.51, 6.58], [-1.78, 9.72, 6.58], [2.01, 3.24, 6.57], [3.87, 6.52, 6.63], [2.01, 9.76, 6.56], [5.82, 3.2, 6.6], [-1.67, 5.39, 9.78], [-3.68, 8.46, 9.83], [0.27, 2.16, 9.82], [2.02, 5.54, 9.79], [0.08, 8.66, 9.73], [3.98, 2.11, 9.43], [5.79, 5.36, 9.53], [3.9, 8.96, 9.93], [8.1, 2.03, 9.83], [-2.17, 8.82, 13.01], [-0.02, 6.51, 12.93], [0.88, 9.5, 13.02], [2.09, 4.21, 13.0], [3.03, 7.21, 13.02], [9.46, 0.52, 13.0], [4.28, 2.02, 13.08], [5.19, 5.03, 13.08], [6.06, 8.07, 13.1], [1.2, 1.24, 13.05], [7.3, 2.76, 13.1], [-3.08, 5.85, 12.99], [-1.0, 3.51, 12.94], [-1.74, 7.03, 15.51], [0.38, 4.76, 15.5], [1.28, 7.74, 15.52], [2.55, 2.52, 15.56], [3.44, 5.5, 15.55], [4.31, 8.51, 15.52], [4.75, 0.26, 15.56], [5.6, 3.26, 15.58], [6.5, 6.28, 15.56], [-3.91, 9.29, 15.54], [7.77, 0.99, 15.56], [8.64, 4.03, 15.54], [-0.5, 1.77, 15.52], [-1.32, 5.27, 18.06], [0.81, 3.01, 18.04], [1.71, 6.0, 18.06], [3.01, 0.8, 18.08], [3.89, 3.77, 18.06], [4.8, 6.76, 18.07], [-0.43, 8.26, 18.06], [6.04, 1.5, 18.06], [6.94, 4.5, 18.06], [-3.45, 7.55, 18.05], [2.61, 8.98, 18.05], [9.06, 2.22, 18.08], [-0.01, 0.01, 17.97], [-3.81, 8.56, 2.64], [0.21, 2.14, 2.63], [-1.8, 5.45, 3.0], [0.15, 8.69, 2.99], [3.8, 2.13, 2.62], [2.01, 5.34, 3.0], [3.76, 8.83, 2.62], [7.6, 2.17, 2.61], [5.68, 5.44, 2.62], [0.08, -0.01, 4.28], [9.47, 3.26, 4.32], [7.52, 6.53, 4.25], [3.87, 0.02, 4.31], [2.0, 3.15, 4.28], [0.11, 6.51, 4.32], [7.67, 0.05, 4.27], [5.77, 3.24, 4.31], [3.86, 6.44, 4.35], [-1.77, 7.57, 5.78], [1.98, 1.04, 5.76], [0.14, 4.33, 5.8], [2.01, 7.59, 5.8], [5.76, 1.05, 5.77], [3.91, 4.32, 5.81], [5.73, 7.6, 5.77], [9.54, 1.09, 5.77], [7.66, 4.31, 5.78], [-3.67, 8.62, 7.41], [0.16, 2.14, 7.41], [-1.74, 5.41, 7.38], [0.13, 8.67, 7.37], [3.89, 2.14, 7.23], [2.0, 5.42, 7.38], [3.9, 8.69, 7.42], [7.74, 2.15, 7.4], [5.76, 5.4, 7.29], [0.14, 6.53, 8.84], [-1.84, 9.63, 8.83], [2.07, 3.25, 8.87], [3.89, 6.57, 8.9], [7.69, 0.01, 8.82], [5.93, 3.21, 8.85], [7.69, 6.4, 8.83], [0.17, 0.0, 8.94], [-1.59, 3.23, 8.88], [-1.74, 7.53, 10.22], [2.19, 0.98, 10.24], [0.23, 4.34, 10.2], [2.03, 7.72, 10.23], [3.9, 4.27, 10.17], [5.61, 7.49, 10.32], [7.68, 4.25, 10.25], [-3.51, 7.64, 12.32], [-1.38, 5.3, 12.24], [-0.42, 8.28, 12.32], [0.72, 2.96, 12.33], [1.73, 5.94, 12.28], [2.62, 8.96, 12.36], [2.96, 0.8, 12.46], [3.87, 3.78, 12.47], [4.81, 6.78, 12.47], [-0.11, -0.0, 12.45], [6.01, 1.51, 12.58], [6.91, 4.53, 12.47], [8.93, 2.24, 12.23], [-3.06, 5.8, 14.9], [-0.94, 3.52, 14.85], [-0.02, 6.51, 14.85], [1.24, 1.26, 14.94], [2.12, 4.25, 14.9], [3.02, 7.24, 14.91], [-2.18, 8.78, 14.91], [4.29, 2.02, 14.97], [5.19, 5.02, 14.96], [6.06, 8.04, 14.96], [0.85, 9.5, 14.93], [7.34, 2.76, 14.96], [9.49, 0.51, 14.91], [8.66, 4.0, 17.44], [-0.48, 1.76, 17.41], [0.4, 4.76, 17.41], [-3.9, 9.29, 17.43], [2.56, 2.53, 17.45], [3.46, 5.52, 17.45], [-1.73, 7.02, 17.42], [4.74, 0.26, 17.46], [5.62, 3.26, 17.45], [6.53, 6.28, 17.45], [1.29, 7.74, 17.42], [7.78, 0.97, 17.45], [4.33, 8.5, 17.41], [5.92, 1.15, 10.29]], "top_of_the_easiest_route_A": [[3.52, 9.18, 0.22], [7.62, 2.18, 0.18], [5.58, 5.51, 0.18], [-4.07, 8.22, 0.22], [0.56, 2.13, 0.22], [-1.73, 5.23, 0.85], [-0.24, 8.65, 0.85], [3.72, 2.08, 0.18], [1.98, 5.65, 0.85], [-0.99, 3.49, 20.52], [1.18, 1.27, 20.56], [2.13, 4.2, 20.49], [-2.11, 8.88, 20.52], [4.35, 2.07, 20.63], [5.26, 4.96, 20.63], [0.0, 6.51, 20.6], [0.94, 9.51, 20.49], [7.31, 2.73, 20.63], [-3.06, 5.83, 20.49], [3.12, 7.15, 20.52], [9.59, 0.39, 20.56], [6.15, 8.11, 20.56], [0.0, 0.0, 22.28], [-1.45, 3.33, 22.35], [-3.43, 6.1, 22.3], [-2.02, 9.36, 22.35], [2.08, 3.74, 22.3], [0.0, 6.51, 22.53], [1.36, 9.69, 22.3], [5.64, 3.26, 22.18], [3.49, 6.84, 22.35], [9.61, 1.35, 1.14], [7.44, 4.28, 1.16], [5.31, 7.64, 1.14], [2.0, 0.78, 1.14], [0.26, 4.25, 1.18], [-2.08, 7.42, 1.18], [5.62, 1.18, 1.16], [3.86, 4.31, 1.16], [1.83, 7.86, 1.18], [9.04, 2.17, 20.0], [0.0, 0.0, 19.83], [0.77, 2.98, 19.95], [-3.44, 7.62, 19.95], [3.0, 0.85, 20.0], [3.9, 3.78, 19.94], [-1.33, 5.28, 19.96], [-0.4, 8.28, 19.96], [6.06, 1.49, 19.94], [6.96, 4.5, 19.94], [1.74, 5.97, 19.96], [2.68, 8.94, 19.95], [4.88, 6.74, 20.0], [5.49, 7.63, 3.41], [9.51, 1.2, 3.4], [7.46, 4.42, 3.41], [-1.9, 7.74, 3.44], [1.96, 0.96, 3.41], [-0.1, 4.3, 3.47], [1.87, 7.64, 3.46], [5.76, 1.28, 3.56], [3.71, 4.37, 3.41], [-3.76, 6.6, 6.55], [0.03, 0.02, 6.66], [-2.06, 3.2, 6.58], [-0.05, 6.49, 6.55], [-1.91, 9.76, 6.64], [1.79, 3.29, 6.53], [3.7, 6.59, 6.6], [1.99, 9.68, 6.62], [5.54, 3.44, 6.53], [-1.8, 5.38, 9.76], [-3.84, 8.54, 9.89], [0.1, 2.19, 9.8], [1.86, 5.53, 9.76], [-0.07, 8.64, 9.8], [3.75, 2.15, 9.48], [5.6, 5.45, 9.48], [3.64, 8.86, 9.93], [7.53, 2.21, 8.62], [-2.13, 8.81, 13.0], [-0.0, 6.5, 12.92], [0.94, 9.5, 12.98], [2.12, 4.19, 12.99], [3.06, 7.19, 13.01], [9.56, 0.46, 13.1], [4.33, 2.01, 13.04], [5.23, 4.99, 13.05], [6.1, 8.02, 13.12], [1.26, 1.25, 13.1], [7.36, 2.72, 13.06], [-3.07, 5.8, 12.96], [-0.94, 3.5, 13.0], [-1.72, 7.01, 15.5], [0.42, 4.76, 15.51], [1.3, 7.74, 15.51], [2.59, 2.51, 15.55], [3.47, 5.49, 15.54], [4.34, 8.48, 15.55], [4.78, 0.25, 15.54], [5.64, 3.24, 15.56], [6.52, 6.25, 15.56], [-3.88, 9.27, 15.55], [7.8, 0.98, 15.56], [8.66, 4.01, 15.54], [-0.46, 1.76, 15.55], [-1.3, 5.27, 18.05], [0.83, 3.01, 18.05], [1.73, 6.0, 18.05], [3.02, 0.79, 18.08], [3.91, 3.77, 18.06], [4.82, 6.75, 18.08], [-0.42, 8.26, 18.05], [6.06, 1.5, 18.06], [6.95, 4.49, 18.06], [-3.44, 7.54, 18.05], [2.62, 8.97, 18.05], [9.08, 2.22, 18.08], [0.0, -0.0, 17.97], [-3.89, 8.57, 2.59], [0.18, 2.14, 2.61], [-1.93, 5.54, 2.99], [0.03, 8.86, 3.01], [3.78, 2.17, 2.66], [1.78, 5.42, 3.0], [3.7, 8.84, 2.62], [7.59, 2.22, 2.61], [5.6, 5.49, 2.6], [0.02, 0.02, 4.28], [9.28, 3.28, 4.32], [7.43, 6.61, 4.25], [3.86, 0.13, 4.39], [1.86, 3.19, 4.24], [-0.04, 6.55, 4.31], [7.62, 0.08, 4.28], [5.59, 3.42, 4.24], [3.72, 6.54, 4.31], [-1.89, 7.66, 5.76], [1.88, 1.08, 5.76], [-0.13, 4.31, 5.79], [1.82, 7.6, 5.77], [3.68, 2.19, 7.2], [3.66, 4.42, 5.75], [5.59, 7.66, 5.75], [9.48, 1.07, 5.74], [7.47, 4.45, 5.73], [-3.76, 8.71, 7.46], [-0.02, 2.18, 7.38], [-1.92, 5.44, 7.34], [-0.02, 8.67, 7.34], [1.84, 5.46, 7.35], [3.82, 8.71, 7.47], [6.81, 1.8, 6.15], [5.6, 5.6, 7.24], [-0.02, 6.53, 8.81], [-1.91, 9.72, 8.9], [1.89, 3.3, 8.81], [3.71, 6.6, 8.87], [7.44, -0.05, 8.85], [7.53, 6.48, 8.84], [-0.02, 0.02, 8.99], [-1.77, 3.3, 8.81], [-1.91, 7.53, 10.21], [2.0, 1.02, 10.27], [0.08, 4.36, 10.2], [1.82, 7.64, 10.22], [5.76, 1.16, 10.11], [3.7, 4.34, 10.19], [5.46, 7.53, 10.31], [9.18, 1.36, 10.2], [7.52, 4.28, 10.09], [-3.47, 7.62, 12.33], [-1.36, 5.28, 12.26], [-0.38, 8.29, 12.27], [0.75, 2.95, 12.34], [1.73, 5.94, 12.27], [2.71, 8.95, 12.33], [2.99, 0.8, 12.45], [3.9, 3.76, 12.46], [4.83, 6.75, 12.47], [-0.0, -0.02, 12.61], [6.07, 1.48, 12.42], [6.96, 4.47, 12.42], [9.07, 2.18, 12.43], [-3.04, 5.77, 14.89], [-0.9, 3.51, 14.9], [-0.0, 6.5, 14.84], [1.28, 1.26, 14.98], [2.14, 4.24, 14.9], [3.04, 7.22, 14.9], [-2.15, 8.77, 14.9], [4.34, 2.0, 14.94], [5.22, 5.0, 14.95], [6.09, 8.01, 14.99], [0.89, 9.49, 14.9], [7.37, 2.74, 14.95], [9.54, 0.48, 14.98], [8.68, 3.99, 17.44], [-0.46, 1.76, 17.43], [0.42, 4.76, 17.42], [-3.88, 9.28, 17.43], [2.58, 2.53, 17.45], [3.48, 5.51, 17.44], [-1.72, 7.02, 17.41], [4.76, 0.25, 17.44], [5.64, 3.25, 17.44], [6.54, 6.26, 17.45], [1.3, 7.74, 17.42], [7.8, 0.96, 17.45], [4.34, 8.48, 17.43], [5.55, 3.31, 8.77]]}, "run_times": ["search for forms and paths on the learned potential PET-MAD (211 atoms): 10,660 s on 16 vCPUs (Intel Xeon).", "r²SCAN relaxations of forms, paths and saddles in the DFT code, 17 runs (211 atoms): 18 to 264 s each on one H100.", "force constants on the learned potential PET-MAD, from which DFT's optimiser starts, 15 runs (211 atoms): 73 to 858 s each on 8 vCPUs (AMD EPYC, Intel Xeon).", "search for forms and paths on the learned potential PET-MAD, 14 runs (95 to 211 atoms): 3 to 3,967 s each on 8 vCPUs (AMD EPYC, Intel Xeon).", "r²SCAN single point, with a search for lower electronic states, in the DFT code, 10 runs (211 atoms): 44 to 101 s each on one H100.", "PBEsol stresses of the perfect crystal, for its lattice, in the DFT code (3 atoms): 6 s on 16 vCPUs (AMD EPYC).", "PBEsol single point, with a search for lower electronic states, in the DFT code, 4 runs (211 atoms): 21 to 44 s each on one H100.", "RPBE stresses of the perfect crystal, for its lattice, in the DFT code (3 atoms): 6 s on 16 vCPUs (AMD EPYC).", "RPBE single point, with a search for lower electronic states, in the DFT code, 4 runs (211 atoms): 22 to 26 s each on one H100.", "r²SCAN single point, with a search for lower electronic states, in the DFT code (212 atoms): 608 s on 16 vCPUs (AMD EPYC).", "PBEsol single point, with a search for lower electronic states, in the DFT code (212 atoms): 225 s on 16 vCPUs (AMD EPYC).", "RPBE single point, with a search for lower electronic states, in the DFT code (212 atoms): 487 s on 16 vCPUs (Intel Xeon).", "r²SCAN relaxations of forms, paths and saddles in the DFT code, 4 runs (95 atoms): 255 to 757 s each on 8 vCPUs (AMD EPYC 9755).", "r²SCAN single point, with a search for lower electronic states, in the DFT code, 4 runs (95 to 96 atoms): 340 to 741 s each on 8 vCPUs (AMD EPYC, AMD EPYC 9755).", "PBEsol single point, with a search for lower electronic states, in the DFT code, 4 runs (95 to 96 atoms): 124 to 232 s each on 8 vCPUs (AMD EPYC, AMD EPYC 9755).", "RPBE single point, with a search for lower electronic states, in the DFT code, 4 runs (95 to 96 atoms): 131 to 523 s each on 8 vCPUs (AMD EPYC, Intel Xeon)."]}